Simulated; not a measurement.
{"formula": "KIn5S8", "space_group": "C2/m", "property": "effective masses", "method": {"name": "r²SCAN without spin–orbit coupling or phonons, as the bare bands' conductivity masses, averaged over each edge's carriers at 300 K", "program": "The DFT code and BoltzTraP2 26.3.1", "known_error": "In our tests against HSE06 with spin–orbit coupling, r²SCAN's mean masses were 8% off for the electrons of 12 semiconductors and 13% off for the holes of nine, which were mostly too light."}, "notes": ["A carrier's mass is the harmonic mean over directions.", "The distance to the next band is the least at one k-point, among the states within 0.1 eV of the edge.", "Coordinates of k are in the reciprocal axes of the conventional cell.", "The remaining notes are on the crystal's structure and ground state.", "The gap in r²SCAN is typically 20 to 30% too narrow, by our tests."], "structure": {"cell": {"a": 19.099, "b": 3.878, "c": 9.316, "beta": 103.46}, "sites": [["K", "2a", 0, 0, 0], ["In", "2d", 0, 0.5, 0.5], ["In", "4i", 0.145, 0, 0.4091], ["In", "4i", 0.2129, 0, 0.8379], ["S", "4i", 0.0857, 0, 0.6241], ["S", "4i", 0.2618, 0, 0.3454], ["S", "4i", 0.3355, 0, 0.0251], ["S", "4i", 0.4315, 0, 0.7159]], "relaxed_in": "r²SCAN", "starting_structure": "a calculated one from the Materials Project"}, "values": {"electron_mass_mₑ": 0.21, "electron_masses_by_direction_mₑ": {"at 21° from [101]": 0.25, "across that direction": 0.19}, "electron_density_of_states_mass_mₑ": 0.2, "effective_density_of_conduction_states_at_300_K_per_cm3": 2.2e+18, "conduction_bottom_at": "Γ", "distance_to_the_next_conduction_band_eV": 0.69, "hole_mass_mₑ": 1.3, "hole_masses_by_direction_mₑ": {"at 16° from c": 0.69, "along b": 1.4, "at 16° from the normal to the bc plane": 5.2}, "hole_density_of_states_mass_mₑ": 3.9, "effective_density_of_valence_states_at_300_K_per_cm3": 1.9e+20, "valence_top_at": "near k = (1, 0.21, 0)", "distance_to_the_next_valence_band_eV": 0.05}, "ground_state": {"method": "r²SCAN", "program": "dft", "energy_above_hull_meV_per_atom": 0, "magnetic_order": "none"}, "run_times": {"this_property": ["r²SCAN single point with band energies, 6 runs (14 atoms, 36 k-points): from 10 s (bands at 60 k-points) to 20 s (bands at 320 k-points) on 16 vCPUs (AMD EPYC), summing to 87 s.", "r²SCAN single point with band energies (14 atoms, 36 k-points, bands at 1 k-point): 10 s on 4 vCPUs (AMD EPYC).", "BoltzTraP2, band interpolation and Boltzmann transport (14 atoms, 7 bands, 754 irreducible k-points): 25 s on 4 vCPUs (Intel Xeon).", "Together these used 26 vCPU-minutes."]}}